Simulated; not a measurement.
{"formula": "ZrTaNb2", "space_group": "P4/mmm", "property": "electric field gradients and quadrupole couplings", "method": {"name": "r²SCAN", "program": "dft", "known_error": "In our tests on 74 crystals, 83 quadrupole couplings of various elements lay typically 10% from the measured ones, and within 25% four times in five, though small ones can be far off."}, "notes": ["The gradients are for atoms at rest. Vzz is the tensor's principal value of largest size. A coupling is the size of eQVzz/h, for the isotope's tabulated quadrupole moment Q (Stone, IAEA, INDC(NDS)-0833, 2021).", "Spin–orbit coupling is left out, which can move the gradients at and beside Ta. In our tests it moved some heavy elements' by next to nothing, and Bi's in Bi₂Se₃ by over half."], "caution": "Some of these results are doubtful; see the notes after them.", "structure": {"cell": {"a": 3.339, "c": 6.902}, "sites": [["Zr", "1a", 0, 0, 0], ["Ta", "1b", 0, 0, 0.5], ["Nb", "2h", 0.5, 0.5, 0.2722]], "relaxed_in": "r²SCAN", "starting_structure": "a calculated one from the Alexandria database"}, "values": {"sites": {"Zr": {"Vzz_1e21_V_per_m2": -4.46, "asymmetry": 0.0, "isotope": "91Zr", "quadrupole_coupling_size_MHz": 19.0, "highest_NQR_line_MHz": 5.69}, "Ta": {"Vzz_1e21_V_per_m2": 10.3, "asymmetry": 0.0, "isotope": "181Ta", "quadrupole_coupling_size_MHz": 791, "highest_NQR_line_MHz": 169}, "Nb": {"Vzz_1e21_V_per_m2": 1.24, "asymmetry": 0.0, "Vzz_axis": "along c (towards a neighbouring Nb)", "isotope": "93Nb", "quadrupole_coupling_size_MHz": 9.58, "highest_NQR_line_MHz": 1.6}}}, "ground_state": {"method": "r²SCAN", "program": "dft", "energy_above_hull_meV_per_atom": 79, "magnetic_order": "none"}, "notes_on_the_results": {"notes": ["By Löwdin's projections, Nb's d orbitals hold 4.40 electrons, and dxy + dx²−y² − (dxz + dyz)/2 − dz² is +0.01, with z along the axis of Vzz. These counts move charge from anions to cations, so they compare only between sites with like neighbours, and to about 0.03 electron. A positive imbalance makes Vzz more positive, but uneven p orbitals, which aren't counted, often outweigh it.", "At Zr and Ta, a coarser mesh of k-points may change the gradient by up to a quarter, or by 0.04 × 10²¹ V/m² where it is small."]}, "run_times": {"this_property": ["r²SCAN single point with electric field gradients (4 atoms, 12,672 k-points): 13 s on 16 vCPUs (AMD EPYC).", "r²SCAN single point with electric field gradients (4 atoms, 5,202 k-points): 42 s on 4 vCPUs (Intel Xeon).", "r²SCAN single point (4 atoms, 2,700 k-points): 16 s on 4 vCPUs (AMD EPYC).", "Together these used 7.3 vCPU-minutes."]}}